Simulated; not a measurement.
{"material": "AlN with O on 6.25% of the anion sites and compensating vacancies on 2.08% of the cation sites, as a (0001) film at +1% biaxial strain", "series": ["AlN with 3 O on anion sites and 1 cation vacancy, in a cell of 48 formula units, as a film: the strain changes"], "method": "Plane-wave PAW DFT in our DFT code, with static nuclei, in a neutral periodic cell of 48 formula units, Al47N45O3. Structures were searched with the learned potential PET-MAD, which also proposed the steps, and relaxed on r²SCAN+rVV10's forces at the k-point (¼, ¼, ¼). Values in r²SCAN, PBEsol and LDA are each relaxed again in that functional, on its own lattice, and HSE06's are single points on the r²SCAN+rVV10 structures. Energies, gaps and charges are taken on four k-points that include Γ, after a search for lower electronic states, which also tries spin in the main method, and in the others if the gap is narrow. A gap is between the last filled and the first empty level there, a defect's included. The smooth cutoff is centred at 570 eV, or 510 eV in HSE06. The film is a bulk cell with no surfaces, whose plane is held at this strain from the same composition's stress-free wurtzite phase (positive is tensile). Its height is free. Coordinations are Hoppe's effective ones, with their weighted bond lengths. PET-MAD tried each compensating vacancy or guest anion on each site in turn, separately in each stress-free phase. The layered structure is the wurtzite's own cell, relaxed with each column's mean buckling held at zero, so it needn't be a minimum. Two cells' levels are lined up by the mean electrostatic potential at their N atoms. There is no vibrational, surface or interface energy.", "known_errors": ["The checks against measurements give mean differences, for r²SCAN+rVV10 unless another method is named. Our marks were set beforehand. A value's is in brackets, and changes between compositions or stresses have to be within 50% of their size, with 80% going the right way.", "The lattice constant a, against AlScN and GaScN films: 0.8% off on 13 values (mark 1%); the changes are 31% off; 9 of 9 go the right way. This met our marks.", "The ratio c/a, against AlScN, AlBN, GaScN and ZnMgO films: 0.9% off on 20 values (mark 1.5%); the changes are 33% off; 12 of 12 go the right way. This met our marks.", "The HSE06 gap, against AlScN, AlBN, AlYN and ZnMgO films: 12% off on 13 values (mark 10%); the changes are 39% off; 7 of 8 go the right way. This missed our marks.", "The dopant's share past which rock salt is lower than wurtzite, against where it first appears in films: 33% off on 4 values (mark 25%). This missed our marks. It's 49% against 35 to 40% in AlScN, 37% against 58% in ZnMgO, and 19% against 30% in AlCrN.", "Other dopants weren't checked, nor the effects of vacancies or strain.", "VASP's r²SCAN+rVV10 differs by 1% on 7 energies (of 339 meV per formula unit on average).", "In undoped crystals, on 33 energies (of 350 meV per formula unit on average), the differences from the RPA are 3% for r²SCAN+rVV10, 5% for r²SCAN, 9% for PBEsol, 6% for LDA and 4% for HSE06.", "A doped cell's stress-free phases are searched twice, the second time harder. So a lower form may remain.", "Another quasi-random arrangement of the dopants changed 36 energies between phases by 5% on average, and 27 meV per formula unit at most."], "energy_over_the_wurtzite_phase_meV_per_formula_unit": {"layered hexagonal (held flat)": {"r²SCAN+rVV10": 330.2, "r²SCAN": 336.7, "PBEsol": 294.4, "LDA": 298.0, "HSE06": 329.1, "methods_agree_on_the_sign": "yes"}}, "lowest_of_these": {"r²SCAN+rVV10": "wurtzite", "r²SCAN": "wurtzite", "PBEsol": "wurtzite", "LDA": "wurtzite", "HSE06": "wurtzite"}, "changes": {"from": "AlN with O on 6.25% of the anion sites and compensating vacancies on 2.08% of the cation sites, as a (0001) film at 0% biaxial strain", "the layered hexagonal (held flat) phase's energy over the wurtzite phase's, in meV per formula unit": {"r²SCAN+rVV10": -74.0, "r²SCAN": -72.7, "PBEsol": -71.1, "LDA": -74.4, "HSE06": -72.9, "methods_agree_on_the_sign": "yes"}, "the wurtzite phase's gap, in eV": {"r²SCAN+rVV10": -0.12, "r²SCAN": -0.12, "PBEsol": -0.11, "LDA": -0.1, "HSE06": -0.12, "methods_agree_on_the_sign": "yes"}, "the wurtzite phase's last filled and first empty levels, in eV": {"HSE06": [0.04, -0.08]}}, "phases": {"wurtzite": {"search": "PET-MAD relaxed 17 starts, of which 17 kept this phase, and r²SCAN+rVV10 refined 1.", "r²SCAN+rVV10": {"a_A": 3.135, "c_A": 4.932, "c_over_a": 1.573, "mean_u": 0.3854, "least_and_most_buckling_of_a_column_A": [0.4, 0.6], "volume_per_cation_site_A3": 20.99, "by_element": {"Al": {"coordination": 4.0, "bond_A": 1.892, "bader_charge_e": 2.5}, "N": {"coordination": 4.0, "bond_A": 1.895, "bader_charge_e": -2.5}, "O": {"coordination": 3.0, "bond_A": 1.824, "bader_charge_e": -1.75}}, "mean_stress_in_the_plane_GPa": 4.4}, "r²SCAN": {"a_A": 3.139, "c_A": 4.94}, "PBEsol": {"a_A": 3.145, "c_A": 4.94}, "LDA": {"a_A": 3.12, "c_A": 4.901}, "gap_eV": {"r²SCAN+rVV10": 3.77, "r²SCAN": 3.77, "PBEsol": 3.08, "LDA": 3.36, "HSE06": 4.52}, "lowest_sites_found": [{"what": "cation vacancy", "bonded_sites": ["N", "O", "O", "O"]}, {"what": "O", "bonded_sites": ["Al", "Al", "Al", "vacancy"], "nearest_vacancy_A": 1.9}, {"what": "O", "bonded_sites": ["Al", "Al", "Al", "vacancy"], "nearest_vacancy_A": 1.9}, {"what": "O", "bonded_sites": ["Al", "Al", "Al", "vacancy"], "nearest_vacancy_A": 1.9}]}, "layered hexagonal (held flat)": {"r²SCAN+rVV10": {"a_A": 3.135, "c_A": 4.327, "c_over_a": 1.38, "mean_u": 0.5, "least_and_most_buckling_of_a_column_A": [0.0, 0.0], "volume_per_cation_site_A3": 18.41, "by_element": {"Al": {"coordination": 3.8, "bond_A": 1.847, "bader_charge_e": 2.53}, "N": {"coordination": 3.8, "bond_A": 1.85, "bader_charge_e": -2.53}, "O": {"coordination": 2.5, "bond_A": 1.8, "bader_charge_e": -1.76}}, "mean_stress_in_the_plane_GPa": -26.5}, "r²SCAN": {"a_A": 3.139, "c_A": 4.339}, "PBEsol": {"a_A": 3.145, "c_A": 4.334}, "LDA": {"a_A": 3.12, "c_A": 4.286}, "gap_eV": {"r²SCAN+rVV10": 4.25, "r²SCAN": 4.26, "PBEsol": 3.52, "LDA": 3.83, "HSE06": 4.98}, "last_filled_and_first_empty_levels'_shifts_from_the_wurtzite_phase_eV": {"HSE06": [0.44, 0.9]}}}, "r²SCAN+rVV10_structure_of_the_wurtzite_phase": {"cell_A": [[9.405, 0.0, 0.0], [0.0, 10.86, 0.0], [0.0, 0.0, 9.864]], "fractional_positions": {"Al": "0.0000 0.0002 0.9997; 0.1668 0.2497 0.0001; 0.0000 0.1664 0.2499; 0.1664 0.4168 0.2496; 0.0000 0.0000 0.5010; 0.1662 0.2504 0.5004; 0.0000 0.1669 0.7504; 0.1657 0.4170 0.7507; 0.0000 0.5008 0.0001; 0.1682 0.7509 0.9992; 0.0000 0.6673 0.2493; 0.1664 0.9169 0.2507; 0.0000 0.5004 0.4997; 0.1667 0.7501 0.4995; 0.0000 0.6684 0.7499; 0.1662 0.9178 0.7507; 0.3373 0.9980 0.0014; 0.5000 0.2481 0.9994; 0.3328 0.1669 0.2509; 0.5000 0.4164 0.2496; 0.3326 0.0005 0.4987; 0.5000 0.2499 0.4995; 0.3315 0.1673 0.7503; 0.5000 0.4147 0.7500; 0.3339 0.4999 0.9998; 0.5000 0.7539 0.0011; 0.3333 0.6661 0.2508; 0.5000 0.9166 0.2451; 0.3331 0.4994 0.5003; 0.5000 0.7490 0.4987; 0.3335 0.6644 0.7502; 0.6627 0.9980 0.0014; 0.8332 0.2497 0.0001; 0.6672 0.1669 0.2509; 0.8336 0.4168 0.2496; 0.6674 0.0005 0.4987; 0.8338 0.2504 0.5004; 0.6685 0.1673 0.7503; 0.8343 0.4170 0.7507; 0.6661 0.4999 0.9998; 0.8318 0.7509 0.9992; 0.6666 0.6661 0.2507; 0.8336 0.9169 0.2507; 0.6669 0.4994 0.5003; 0.8333 0.7501 0.4995; 0.6664 0.6644 0.7502; 0.8338 0.9178 0.7507", "N": "0.0000 0.9997 0.1924; 0.1665 0.2503 0.1926; 0.0000 0.1664 0.4427; 0.1663 0.4168 0.4423; 0.0000 0.9997 0.6933; 0.1657 0.2513 0.6928; 0.0000 0.1669 0.9426; 0.1665 0.4169 0.9430; 0.0000 0.5007 0.1925; 0.1671 0.7501 0.1921; 0.0000 0.6671 0.4426; 0.1664 0.9163 0.4435; 0.0000 0.5020 0.6924; 0.1699 0.7517 0.6922; 0.0000 0.6679 0.9420; 0.1677 0.9178 0.9413; 0.3308 0.0014 0.1967; 0.5000 0.2496 0.1923; 0.3333 0.1673 0.4436; 0.5000 0.4165 0.4426; 0.5000 0.2461 0.6921; 0.3326 0.1654 0.9411; 0.5000 0.4153 0.9422; 0.3332 0.4997 0.1924; 0.5000 0.7472 0.1965; 0.3327 0.6663 0.4436; 0.5000 0.9165 0.4474; 0.3328 0.4979 0.6928; 0.3348 0.6665 0.9409; 0.5000 0.9166 0.9620; 0.6692 0.0014 0.1966; 0.8335 0.2503 0.1926; 0.6666 0.1673 0.4436; 0.8337 0.4168 0.4423; 0.8343 0.2513 0.6928; 0.6674 0.1654 0.9411; 0.8335 0.4169 0.9430; 0.6668 0.4997 0.1924; 0.8329 0.7501 0.1920; 0.6673 0.6663 0.4436; 0.8336 0.9163 0.4435; 0.6672 0.4980 0.6928; 0.8301 0.7518 0.6922; 0.6652 0.6665 0.9409; 0.8323 0.9178 0.9413", "O": "0.3086 0.0127 0.6824; 0.5000 0.7241 0.6823; 0.6914 0.0127 0.6824"}}, "run_times": ["one phase's search with PET-MAD, and its r²SCAN+rVV10 relaxations in our DFT code, 2 runs (95 atoms): 491 to 1,293 s each on 8 vCPUs (AMD EPYC).", "one phase's r²SCAN+rVV10 relaxations in our DFT code as a clamped film, with starts and steps from PET-MAD (95 atoms): 86 s on 8 vCPUs (Intel Xeon).", "one route's r²SCAN+rVV10 relaxations and elastic bands in our DFT code, with starts and steps from PET-MAD (95 atoms): 429 s on 8 vCPUs (AMD EPYC 9755).", "r²SCAN+rVV10 single points in our DFT code, with a search for lower electronic states and Bader charges (95 atoms): 304 s on 8 vCPUs (AMD EPYC 9755).", "the phases, bands and saddle relaxed again in r²SCAN, in our DFT code, with steps from PET-MAD (95 atoms): 393 s on 8 vCPUs (AMD EPYC 9755).", "r²SCAN single points in our DFT code, with a search for lower electronic states (95 atoms): 73 s on 8 vCPUs (AMD EPYC 9755).", "the phases, bands and saddle relaxed again in PBEsol, in our DFT code, with steps from PET-MAD (95 atoms): 242 s on 8 vCPUs (AMD EPYC 9755).", "PBEsol single points in our DFT code, with a search for lower electronic states (95 atoms): 47 s on 8 vCPUs (AMD EPYC 9755).", "the phases, bands and saddle relaxed again in LDA, in our DFT code, with steps from PET-MAD (95 atoms): 331 s on 8 vCPUs (AMD EPYC 9755).", "LDA single points in our DFT code, with a search for lower electronic states (95 atoms): 36 s on 8 vCPUs (AMD EPYC 9755).", "HSE06 single points in our DFT code, with a search for lower electronic states (95 atoms): 23 s on one H100."]}